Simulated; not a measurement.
{"formula": "Ba3PbUS6", "space_group": "R-3c", "property": "refractive index and optical absorption", "method": {"name": "r²SCAN+rVV10 by independent particles, moved to HSE06's gap, without excitons, local fields, phonons or spin–orbit coupling", "program": "dft", "known_error": "We have no test on magnets, and in our tests on 54 other crystals with direct gaps over 1.2 eV, it missed the refractive index measured below the gap by 3% on average."}, "notes": ["Spin–orbit coupling, which is left out, splits a partly filled f shell, and may change the gap and this spectrum markedly.", "The onsets share the error of HSE06's gap. We have no test on such magnets, and in our tests on four magnetic dioxides of actinides HSE06 missed the measured gap by 0.3 eV on average.", "The remaining notes are on the crystal's structure and ground state.", "A partly filled 5f shell has several states in r²SCAN, and a calculation can end in one that is up to 0.1 eV per atom above the lowest, with another gap and another ranking of the magnetic orders.", "The ground state's moments on uranium are the spins alone, without the orbital moments that spin–orbit coupling brings. The real moments on uranium, and their order, may be quite different, or they may vanish.", "r²SCAN puts the filled 5f levels of uranium too high and the empty ones too low, so the real gap may be much wider than r²SCAN's.", "With spin–orbit coupling a gap in r²SCAN+rVV10 is usually too narrow, so it needn't be nearer the real one than the gap without.", "r²SCAN+rVV10 can choose the wrong magnetic order, or give one to a crystal that really has none."], "caution": "Some of these results are doubtful; see the notes after them.", "structure": {"cell": {"a": 12.245, "c": 14.655}, "sites": [["Ba", "18e", 0.372, 0, 0.25], ["Pb", "6a", 0, 0, 0.25], ["U", "6b", 0, 0, 0], ["S", "36f", 0.0264, 0.1902, 0.3912]], "relaxed_in": "r²SCAN+rVV10", "starting_structure": "a guess, made by putting other elements into another crystal's structure, and relaxing or resizing it with learned potentials"}, "values": {"refractive_index_at_long_wavelengths": 2.3, "electronic_permittivity": 5.27, "refractive_index_at_589_nm": 2.4, "refractive_index_at_589_nm_by_polarisation": {"across c": 2.36, "along c": 2.49}, "birefringence_at_long_wavelengths": 0.12, "birefringence_at_589_nm": 0.136, "abbe_number": null, "onset_of_direct_absorption_at_1_per_μm_eV": 2.57, "onset_above_band_gap_eV": 0.04, "onset_of_direct_absorption_at_10_per_μm_eV": 4.21, "direct_absorption_at_589_nm_per_μm": 0, "efficiency_of_an_ideal_solar_cell_0.5_μm_thick_by_direct_absorption_percent": 7.9}, "ground_state": {"method": "r²SCAN+rVV10", "program": "dft", "energy_above_hull_meV_per_atom": 0, "magnetic_order": "antiferromagnetic"}, "notes_on_the_results": {"notes": ["Every transition is moved up by 1.58 eV, which makes the least direct gap 2.57 eV, as in HSE06. The band gap in HSE06 is 2.53 eV, and without phonons nothing is absorbed between the two.", "The transition across r²SCAN+rVV10's least direct gap is forbidden or nearly so: its Kane energy 2|p|²/m is under 0.01 eV. The first transition at that point whose mean Kane energy is 1 eV or more lies 2.23 eV higher.", "Some polarisation reaches 1 per μm at 2.57 eV, and at 3.04 eV all of them do, a spread of 0.47 eV. By axis, it is first reached at 2.57 eV across c and 3.04 eV along c. In between, the strongest absorption falls back to 0.95 per μm, at 2.83 eV.", "Up to 10 eV, the mean ε₂, smoothed by 0.1 eV, has peaks of 0.34 at 3.1 eV, 7.3 at 5.5 eV and 8.0 at 7.2 eV.", "The mean index rises by 0.1422 from 656 to 486 nm, for an Abbe number of 9.9, which doesn't count, since the crystal absorbs at or near those wavelengths.", "Sunlight (AM1.5G) offers 5.8 mA/cm² above the band gap of 2.53 eV, of which a film 500 nm thick on a mirror, with no reflection at its front, absorbs 3.9. With only the radiative loss of a perfect absorber with that gap, a film's efficiency would be 7.9%. That is as uncertain as the absorption near the edge.", "The shift exceeds the gap that it corrects, so the strength of the absorption near the edge is uncertain. Where that absorption is strong, the index is uncertain too, even at long wavelengths. In a magnet one shift for all transitions is crude, and those within an ion's own shell, which colour many such crystals, are missing. With Pb and uranium, spin–orbit coupling could lower the edge by anything from almost nothing to about 1.2 eV, and no value from this spectrum is corrected for that. If p, d or f levels of Pb and uranium form a band edge, spin–orbit coupling mixes them, which can brighten a weak or forbidden transition, though not one that parity forbids, and can shrink the spread between polarisations. r²SCAN+rVV10 misplaces the f levels of uranium, so the transitions from or to them are unreliable.", "The order of its spins splits polarisations that the given structure makes alike, so the spread of the onsets is unsure, and the birefringence may owe something to that order.", "The remaining notes are on the crystal's structure and ground state.", "The ground state's band edges weren't searched for again with spin–orbit coupling, so its gap with that may be too wide."]}, "run_times": {"this_property": ["HSE06 single point with band energies, 2 runs (44 atoms, 4 k-points, bands at 8 k-points, spin-polarised): 34 to 93 min each on 32 vCPUs (Intel Xeon).", "PBEsol+U single point, 2 runs (44 atoms, 2 k-points, spin-polarised): 46 s to 2.7 min each on 4 vCPUs (Intel Xeon).", "PBEsol+U search for the lowest filling of the orbitals (44 atoms, 2 k-points, spin-polarised, light settings): 12 min on 4 vCPUs (Intel Xeon).", "r²SCAN+rVV10 single point with independent-particle optics (44 atoms, 64 k-points, 331 empty bands, k·p interpolation between the k-points, spin-polarised): 4.6 h on 32 vCPUs (Intel Xeon).", "r²SCAN+rVV10 single point with independent-particle optics (44 atoms, 64 k-points, 1 k-point for the optics, 176 empty bands, spin-polarised): 13 min on 16 vCPUs (Intel Xeon).", "Together these used 220 vCPU-hours."]}}